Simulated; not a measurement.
{"formula": "CaAg2O4", "space_group": "Pbcm", "property": "relaxed structure and formation energy", "method": {"name": "r²SCAN", "program": "dft", "known_error": "On oxides and halides in our tests, it missed measured formation enthalpies by 0.07 eV per atom and volumes by 1% on average. Its competing phases and elements may have used any of our builds. Put on one zero, their energies agreed within 0.13 meV per atom in nine of ten, but about one magnetic run in fifty ended in another state."}, "notes": ["A learned potential took the relaxation's first steps, and DFT finished it. No distortion of lower symmetry was looked for, except any that an order of spins or orbitals brings, so the crystal may be unstable against one.", "The hull is built from a list of measured and predicted phases of these elements, in the same method. Most of those were relaxed by a learned potential and then loosely by DFT, which in a few left the potential's cell as it was.", "In our tests the cohesive energies of 22 transition metals missed by 0.4 eV per atom on average, and a compound carries its elements' errors in proportion.", "A label such as O1 counts that element's sites, in the structure's order.", "The formation energy is relative to fcc Ag, fcc Ca and O₂ molecules.", "The relaxed crystal is itself among the listed phases, one from the Materials Project.", "In our tests on oxides and fluorides of Cu or Ag that is beyond divalent, the gap in r²SCAN was typically 45 to 65% narrower than HSE06's, which may itself be too wide."], "structure": {"cell": {"a": 3.419, "b": 10.872, "c": 9.808}, "sites": [["Ag", "8e", 0.1497, 0.1139, 0.0697], ["Ca", "4d", 0.3802, 0.8505, 0.25], ["O", "4c", 0.4857, 0.25, 0], ["O", "4d", 0.123, 0.2001, 0.25], ["O", "8e", 0.1366, 0.0432, 0.6181]], "relaxed_in": "r²SCAN", "before_relaxation": {"source": "a calculated one from the Materials Project", "space_group": "Pbcm", "cell": {"a": 3.495, "b": 11.008, "c": 9.954}, "sites": [["Ag", "8e", 0.1535, 0.1143, 0.0699], ["Ca", "4d", 0.373, 0.8504, 0.25], ["O", "4c", 0.4925, 0.25, 0], ["O", "4d", 0.1343, 0.2024, 0.25], ["O", "8e", 0.1351, 0.0433, 0.6192]]}}, "values": {"formation_energy_eV_per_atom": -1.069, "energy_above_hull_meV_per_atom": 44, "cohesive_energy_eV_per_atom": 3.81, "band_gap_eV": 1.03, "gap_is_direct": false, "least_direct_gap_eV": 1.13, "density_g_per_cm3": 5.83, "volume_Å3_per_atom": 13.02, "magnetic_order": "none", "dimensions_of_bonding": 3, "is_polar": false, "nearest_neighbours_Å": {"Ag–O": 1.99, "Ca–O": 2.36}, "neighbours": {"Ag": "5 O (4 at 1.99 to 2.02 and 1 at 2.79 Å) [AgO₄ square, angles 83 to 100°; 1 more O at 3.02 Å]", "Ca": "8 O at 2.36 to 2.72 Å", "O1": "4 Ag (2 at 1.99 and 2 at 2.79 Å, the nearest two 110° apart) and 2 Ca at 2.72 Å", "O2": "2 Ag at 2.00 Å (124° apart) and 2 Ca at 2.36 and 2.37 Å", "O3": "2 Ag at 2.00 and 2.02 Å (97° apart) and 2 Ca at 2.40 and 2.48 Å"}, "shortest_distances_of_other_pairs_Å": {"Ag–Ag": 3.01, "Ca–Ca": 3.42, "Ag–Ca": 3.46}, "lowest_mixture_of_other_formulas": [{"formula": "CaAg3O4", "space_group": "Pm-3n", "share_of_atoms": 0.571, "formation_energy_eV_per_atom": -0.966, "structure_is_from": "OQMD"}, {"formula": "CaAgO2", "space_group": "C2/m", "share_of_atoms": 0.286, "formation_energy_eV_per_atom": -1.736, "structure_is_by_analogy": true}, {"formula": "O2", "space_group": "C2/m", "share_of_atoms": 0.143, "formation_energy_eV_per_atom": -0.028, "structure_is_from": "the Materials Project"}], "energy_above_that_mixture_meV_per_atom": -17}, "notes_on_the_results": {"notes": ["Through its 5 O, Ag shares edges with 2 Ag and 4 Ca, and corners with 5 Ag (Ag–O–Ag 90 to 161°) and 2 Ca. Through its 8 O, Ca shares faces with 2 Ca, edges with 8 Ag, and corners with 4 Ag and 2 Ca.", "The crystal lies 44 meV per atom above another structure of this formula, one from the Materials Project in space group I4_1/a. That structure has a formation energy of −1.112 eV per atom and 12.7 Å³ per atom, and is listed with 14 atoms in its primitive cell. On its own mesh of k-points, that structure's gap is 1.3 eV in r²SCAN.", "No lower state came from starting with parallel or opposed spins.", "The band gap is indirect, from Γ to a point near k = (0.22, 0, 0). The least direct gap lies at Γ. Here k is in the reciprocal axes of the conventional cell."]}, "run_times": {"relaxation_and_ground_state": ["The learned potential PET-MAD, first guess at the structure, which DFT may not use (28 atoms): 22 s on 4 vCPUs (AMD EPYC).", "r²SCAN single point, 3 runs (28 atoms): from 16 s (20 k-points, light settings) to 36 s (20 k-points, spin-polarised, light settings) on 4 vCPUs, summing to 85 s.", "r²SCAN single point (28 atoms, 108 k-points): 13 s on 16 vCPUs (AMD EPYC).", "r²SCAN relaxation (28 atoms, 32 k-points, 5 steps): 8 s on 16 vCPUs (AMD EPYC).", "r²SCAN single point with band energies, 2 runs (28 atoms, 32 k-points): 13 s (bands at 67 k-points) and 13 s (bands at 21 k-points) on 16 vCPUs (AMD EPYC).", "Together these used 20 vCPU-minutes."]}}